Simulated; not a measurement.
{"formula": "Y4PTe3", "space_group": "Cmmm", "property": "optical response and colour of a metal", "method": {"name": "r²SCAN+rVV10", "program": "dft", "known_error": "In our tests on 21 metals, its reflectance near 633 nm missed the measured one by 4 percentage points in the median, but by 19 to 28 in copper, TiN and AuAl₂, and in an earlier test by 38 in VN."}, "notes": ["The spectrum is that of independent particles, without local fields or spin–orbit coupling. The free electrons' damping isn't calculated, but taken as 0.1 eV. The transitions between bands are smeared by 0.1 eV, and their lifetimes, which would smooth peaks and dips, are left out.", "A reflectance is a flat surface's at normal incidence, and the colour is that of its mirror reflection in daylight. They and ε are means over polarisations. The film is free-standing and has that mean ε, and the sunlight is AM1.5G. The sphere is far smaller than the wavelength, and a value for a range is a mean over photon energy. The dip is the lowest clear local minimum from 390 to 750 nm, and its place is only rough.", "The lowest plasmon is taken as the first energy at which ε₁ rises through zero with an ε₂ under 2, or under 5 if that zero is sharp. The strongest peak of energy loss can lie far higher. Over 8 eV ε₁ often grazes zero, so the plasmon can be many eV wide, and another zero could have counted. Its energy hasn't been tested against measurement."], "values": {"unscreened_plasma_energy_of_free_electrons_eV": 3.02, "least_unscreened_plasma_energy_over_polarisations_eV": 2.48, "polarisation_of_plasmon_and_onset": "along c", "lowest_plasmon_eV": 16.18, "interband_onset_eV": null, "reflectance_percent": {"450 nm": 23, "550 nm": 24, "633 nm": 24, "650 nm": 27}, "permittivity_at_633_nm": {"ε1": 1.7, "ε2": 4.8}, "dip_in_reflectance": {"wavelength_nm": 600, "reflectance_percent": 23}, "interband_ε2": {"0.5 eV": 37, "0.75 eV": 12, "1 eV": 14, "1.25 eV": 14, "1.5 eV": 8.3, "2 eV": 4.6, "3 eV": 5.0, "5 eV": 9.5}, "colour_CIELAB": {"L*": 56, "a*": 0, "b*": 0, "C*": 0}, "sunlight_absorbed_by_an_opaque_piece_percent": 59, "daylight_through_a_10_nm_film_percent": 61, "width_of_hyperbolic_range_eV": 0.0, "absorption_of_a_small_sphere_in_water_um2_per_um3": {"400 to 700 nm": 17, "700 to 1350 nm": 14}, "mean_interband_ε2_from_800_to_2500_nm": 15}, "structure": {"cell": {"a": 8.661, "b": 12.095, "c": 4.197}, "sites": [["Y", "4g", 0.2846, 0, 0], ["Y", "4j", 0, 0.2729, 0.5], ["P", "2c", 0.5, 0, 0.5], ["Te", "2d", 0, 0, 0.5], ["Te", "4e", 0.25, 0.25, 0]], "relaxed_in": "r²SCAN+rVV10", "starting_structure": "a calculated one from the Alexandria database"}, "ground_state": {"method": "r²SCAN+rVV10", "program": "dft", "energy_above_hull_meV_per_atom": 17, "magnetic_order": "none"}, "notes_on_the_results": {"notes": ["The free electrons' plasma energy is 3.02 eV (2.5 along a, 3.0 along b and 3.5 along c). The plasmon is given for light polarised along c, where the crystal conducts best. That polarisation's ε₁ first rises through zero at 1.88 eV, but with an ε₂ of 3.1 that is too damped to count as a plasmon. With such a loss a zero counts only if its width is under a fifth of its energy, and this one's width is 0.43 eV. The lowest zero that is sharp, or has little loss, is the plasmon at 16.18 eV.", "Up to 8 eV, the mean ε₂ of the transitions between bands has a local peak of 11 at 4.6 eV. For light polarised along c, the ε₂ of the transitions between bands is already over 1 at 0.3 eV, the lowest energy that is looked at, so no onset is given. A clear window, in which it stays under 1 just above the plasmon, is looked for only where the plasmon lies under 5 eV.", "At 633 nm, depending on the polarisation, it reflects 26% along a, 28% along b and 19% along c, a contrast of 9 points.", "Between 0.5 and 5 eV, a small sphere of it in water absorbs with its most prominent peak at 1.76 eV, where its cross-section for each volume is 27 μm² per μm³ and ε is −1.7 + 3.5i for the polarisation that absorbs most. By 5 eV that cross-section has risen further, to 42. The sphere's plasmon needs ε₁ near −3.5 and a small ε₂.", "From 0.78 eV to 1.25 eV, ε₁ is negative for one polarisation and positive for another, and that is the widest of several such stretches. But to count as hyperbolic it has to be larger in size than ε₂ in both, and no such range is 0.05 eV wide. Within that stretch it comes nearest at 0.88 eV, where ε is 5.4 + 14i along a, 7.6 + 14i along b and −24 + 12i along c."]}, "run_times": {"this_property": ["r²SCAN+rVV10 single point with independent-particle optics (8 atoms, 288 k-points, 144-point k-mesh for the optics, 130 bands, k·p interpolation between the k-points): 85 s on 4 vCPUs (AMD EPYC)."]}}